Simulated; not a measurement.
{"formula": "Zn3GaRhO6", "space_group": "R3m", "property": "orbital make-up of the electronic states", "method": {"name": "r²SCAN, with Löwdin's projections of the states", "program": "our DFT code", "known_error": "In our tests on 61 crystals, our DFT code and VASP agreed within 0.05 eV on a centre and 1 point on a share nine times in ten, but another choice of orbitals often changes a share by 10 to 60% of itself, and typically moves a centre by 0.1 eV, or by 0.3 for an early metal's d and 0.7 for a metal's p."}, "notes": ["Our DFT code projects the states on free atoms' orbitals, made orthogonal by Löwdin's method, and our own script averages over energy, so counts and shares are approximate.", "A shell's centre is the mean energy of the middle 80% of its filled states, over all its element's atoms, and its marks are the means around their 10% and 90% points. Its count includes its share of the bonds, so a formally empty shell has one too.", "What a shell has below the lowest energy that is counted, as in the 2s bands of N, O and F, is left out, so its count can be short.", "In our tests against measurement (in arXiv:1505.05245 and arXiv:2007.11150), r²SCAN put the d states of Zn and Cd 1.6 to 3.2 eV too high.", "Energies are from the valence-band top, and states are counted down to −12 eV, or −17 for Zn 3d and Ga 4s. A shell may have gaps between its marks, so its centre is a mean and needn't be a level. Weight in a distant band can pull a mark far out, and the centre too.", "The shares of the highest filled and the lowest empty state are means over any states that are degenerate with them. Those within 0.3 eV can differ, since a flatter band nearby can outweigh that state.", "The remaining notes are on the crystal's structure and ground state.", "The gap of an oxide of Zn, Cd, In or tetravalent Sn in r²SCAN is often half the real one."], "caution": "Some of these results are doubtful; see the notes after them.", "structure": {"cell": {"a": 3.224, "c": 41.029}, "sites": [["Zn", "3a", 0, 0, 0], ["Zn", "3a", 0, 0, 0.1286], ["Zn", "3a", 0, 0, 0.5258], ["Ga", "3a", 0, 0, 0.3976], ["Rh", "3a", 0, 0, 0.2629], ["O", "3a", 0, 0, 0.0644], ["O", "3a", 0, 0, 0.1766], ["O", "3a", 0, 0, 0.3493], ["O", "3a", 0, 0, 0.4461], ["O", "3a", 0, 0, 0.5735], ["O", "3a", 0, 0, 0.9524]], "relaxed_in": "r²SCAN", "starting_structure": "a calculated one, made by putting other elements into a structure from the Materials Project or the Crystallography Open Database and relaxing it with the learned potential PET-OMat"}, "values": {"filled_shells": {"Zn 3d": {"electrons_per_atom": 9.9, "centre_eV": -5.67, "lower_mark_eV": -6.9, "upper_mark_eV": -3.4}, "Ga 4s": {"electrons_per_atom": 0.5, "centre_eV": -8.1, "lower_mark_eV": -9.2, "upper_mark_eV": -5.6}, "Ga 4p": {"electrons_per_atom": 0.7, "centre_eV": -6.02, "lower_mark_eV": -8.0, "upper_mark_eV": -3.5}, "Rh 4d": {"electrons_per_atom": 7.3, "centre_eV": -2.16, "lower_mark_eV": -6.3, "upper_mark_eV": -0.5}, "O 2p": {"electrons_per_atom": 5.1, "centre_eV": -4.49, "lower_mark_eV": -7.1, "upper_mark_eV": -1.9}}, "shares_within_0.3_eV_of_the_valence_band_top_percent": {"Rh 4d": 66, "O 2p": 27, "Zn 3d": 2, "the rest": 6}, "shares_within_0.3_eV_of_the_conduction_band_bottom_percent": {"Ga 4s": 17, "O 2p": 11, "Ga 4p": 1, "Zn 3d": 1, "the rest": 70}, "shares_of_the_highest_filled_state_percent": {"Rh 4d": 64, "O 2p": 24, "Zn 3d": 2, "the rest": 10}, "shares_of_the_lowest_empty_state_percent": {"Ga 4s": 17, "O 2p": 7, "Rh 4d": 1, "Zn 3d": 1, "the rest": 74}}, "ground_state": {"method": "r²SCAN", "program": "our DFT code", "energy_above_hull_meV_per_atom": 32, "magnetic_order": "none"}, "notes_on_the_results": {"notes": ["The rest of the states lies in shells that aren't named, such as most elements' outer s, or in no orbital, as between the atoms. At the conduction-band bottom it is so large that the named shells are a poor description. Most metals' empty p shells aren't projected on, so their neighbours' counts and shares take in part of that weight."]}, "run_times": {"this_property": ["Our DFT code, r²SCAN single point with density of states (11 atoms, 11×11×11 k-mesh, 20×20×20 k-mesh for the density of states): 59 s on 16 vCPUs (AMD EPYC)."]}}